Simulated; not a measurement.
{"material": "amorphous C₃₉B₃₀H₂₀N₁₁ at 2.471 g/cm³", "family": "covalent amorphous films", "design": {"base": "C", "second": "H", "second_percent": 20, "third": "N", "third_percent": 11, "fourth": "B", "fourth_percent": 30, "packing": 87}, "nominal_atomic_percent": {"B": 30.0, "C": 39.0, "H": 20.0, "N": 11.0}, "method": "One cell of this glass, which learned potentials quenched from the melt and DFT then relaxed. One cell's values scatter about the glass's. Springs hindered gas molecules from forming while it was hot, and where there is Si they also hinder any O from bonding to C or H. The density is an input. So fast a quench leaves far more dangling bonds than a real film has, and the composition may really crystallise or unmix. VASP then calculated the cells in r²SCAN+rVV10 at one k-point, without spin. A cell counts as relaxed if no force is over 0.15 eV/Å. A learned potential proposes how the ions follow a strain or a field, and directions in which it slides are pinned. That can leave one cell's modulus a fifth too high. The moduli are Voigt's averages, an upper bound. Neighbours are counted within 0.4 Å of the sum of their covalent radii but not across four-membered rings, and their means are over the atoms other than hydrogen. The mean bond length averages each kind of bond's median, and leaves out bonds to hydrogen. The formation energy is from the elements' crystals and molecules, whose runs had their own cutoff and k-meshes, with no correction. The electrons' responses are plain r²SCAN's. The spectrum is of independent electrons on a finer mesh, with the empty bands raised by HSE06's shift. The index is at 633 nm, from ε∞ in a finite field, with that spectrum's dispersion. A defect's absorption can pull a cell's index below √ε∞.", "check_against_measurements": {"summary": "Against measurements on deposited films, at their measured densities, this method's mean error, and its root-mean-square error in a change, were: Young's modulus 15% high and 31% (9 cases, and 4 with no value); index 31% high and 76% (10 cases, and 7 with no value); dielectric constant κ 4% low and 23% (13 cases, and 1 with no value). Over amorphous materials of all sorts, they were 1% high and 2% for 50 bond lengths, and 1% high and 13% for 53 coordination numbers. The index did no better than predicting no change. No formation energy or thermal conductivity was compared.", "properties": {"Young's modulus": {"bar": "missed, with an error in a change of 31%, against a bar of 22% and 143% for predicting no change", "least_change_taken_as_resolved": "37%"}, "dielectric constant κ": {"bar": "missed, with an error in a change of 23%, against a bar of 15% and 40% for predicting no change", "least_change_taken_as_resolved": "27%"}, "mean bond length": {"bar": "missed, with an error in a change of 2.7% among films, against a bar of 2% and 22% for predicting no change", "least_change_taken_as_resolved": "4%"}, "mean coordination number": {"bar": "missed, with an error in a change of 13% (15% among films), against a bar of 10% and 69% for predicting no change", "least_change_taken_as_resolved": "17%"}}, "failed": {"refractive index": "an error in a change of 76%, against a bar of 3.5% and 18% for predicting no change"}}, "atoms_in_the_cell": {"B": 35, "C": 45, "H": 23, "N": 12}, "density_g_per_cm3": 2.471, "youngs_modulus_gpa": 331.338, "mean_coordination": 3.815, "mean_bond_length_angstrom": 1.569, "formation_energy_ev_per_atom": 0.104, "pressure_gpa": 8.259, "bulk_modulus_gpa": 208.776, "shear_modulus_gpa": 134.092, "hse06_gap_between_levels_at_gamma_ev": 0.776, "failures": ["It gave no response to a field. The electrons didn't reach self-consistency."], "structure_from_the_learned_potential": {"cubic_cell_side_angstrom": 9.069, "positions_angstrom": {"B": [[3.474, 1.434, 5.453], [7.85, 2.77, 1.831], [6.715, 2.666, 4.274], [0.283, 7.757, 8.792], [0.28, 9.059, 6.72], [3.653, 5.644, 7.815], [6.268, 0.829, 2.578], [7.026, 6.104, 1.502], [5.268, 4.922, 4.516], [1.402, 4.528, 7.532], [3.432, 5.35, 2.312], [6.751, 3.658, 6.498], [4.811, 7.432, 4.539], [1.923, 7.108, 7.642], [7.754, 1.249, 7.329], [3.967, 3.89, 6.656], [2.99, 3.491, 0.135], [8.586, 1.034, 3.263], [0.103, 6.519, 6.151], [8.838, 1.938, 5.46], [7.414, 7.778, 1.235], [1.548, 7.028, 3.109], [2.175, 1.495, 3.195], [0.727, 4.123, 5.406], [3.912, 8.281, 6.482], [3.322, 3.457, 4.021], [1.131, 5.245, 3.404], [4.068, 1.304, 1.078], [3.649, 0.245, 3.415], [8.751, 3.172, 3.277], [8.287, 6.939, 2.578], [6.604, 6.181, 5.881], [5.553, 4.71, 7.894], [9.013, 2.58, 7.803], [7.684, 5.796, 8.318]], "C": [[1.163, 8.237, 4.078], [4.656, 0.871, 4.621], [5.054, 5.1, 2.871], [8.819, 8.797, 4.188], [0.161, 1.049, 7.907], [6.763, 5.274, 7.155], [1.585, 6.917, 0.107], [7.788, 5.077, 4.372], [7.748, 7.311, 8.837], [4.017, 7.749, 3.125], [0.788, 1.755, 2.613], [3.259, 0.626, 6.771], [4.666, 5.365, 9.017], [5.079, 8.704, 5.355], [2.875, 4.213, 7.721], [6.021, 8.578, 1.735], [8.407, 4.691, 9.037], [5.293, 3.229, 7.238], [3.356, 6.99, 7.077], [6.662, 0.415, 7.895], [1.227, 2.669, 5.541], [0.636, 0.233, 9.036], [5.018, 2.259, 8.294], [5.147, 3.831, 2.021], [0.39, 2.692, 1.666], [3.544, 1.547, 2.438], [2.95, 6.889, 2.418], [7.879, 7.602, 4.016], [6.632, 4.075, 4.849], [4.044, 4.506, 1.023], [0.435, 3.835, 8.617], [7.981, 6.497, 5.095], [5.223, 7.519, 2.35], [6.781, 8.021, 7.919], [2.392, 2.264, 4.689], [5.702, 6.231, 2.255], [4.477, 2.69, 2.982], [1.301, 3.508, 0.742], [0.773, 5.222, 6.383], [7.425, 4.739, 0.936], [5.57, 1.76, 3.708], [2.212, 0.166, 4.15], [5.767, 1.039, 8.68], [6.583, 3.559, 1.299], [2.646, 7.541, 1.042]], "H": [[3.582, 7.659, 0.494], [1.406, 5.898, 0.412], [7.048, 7.761, 6.889], [1.356, 4.496, 1.199], [5.781, 7.607, 8.071], [1.717, 0.347, 9.046], [3.994, 0.91, 7.503], [7.422, 5.34, 3.379], [1.308, 7.665, 4.997], [2.344, 8.56, 1.278], [7.84, 0.777, 1.276], [1.585, 2.514, 6.556], [0.381, 0.57, 0.956], [3.317, 5.169, 5.224], [2.309, 0.722, 7.275], [1.758, 6.008, 4.208], [2.501, 0.073, 5.183], [2.225, 3.668, 2.384], [6.072, 8.757, 5.787], [6.865, 7.981, 3.991], [8.462, 8.149, 1.807], [5.135, 6.277, 0.288], [6.349, 3.055, 0.364]], "N": [[5.427, 6.292, 5.076], [3.926, 4.345, 5.189], [7.931, 2.609, 6.761], [8.82, 0.423, 5.517], [2.436, 4.385, 3.07], [8.108, 2.163, 4.201], [5.217, 0.464, 0.756], [7.555, 1.289, 2.104], [3.934, 2.277, 0.012], [0.496, 6.236, 2.48], [0.039, 4.397, 4.096], [0.605, 7.661, 7.019]]}}, "structure_relaxed_by_dft": {"cubic_cell_side_angstrom": 9.069, "positions_angstrom": {"B": [[3.561, 1.437, 5.565], [7.894, 2.763, 1.797], [6.702, 2.668, 4.287], [0.285, 7.754, 8.806], [0.255, 0.004, 6.775], [3.601, 5.643, 7.82], [6.291, 0.848, 2.599], [7.039, 6.16, 1.436], [5.253, 4.835, 4.84], [1.398, 4.465, 7.494], [3.365, 5.404, 2.453], [6.759, 3.648, 6.495], [4.809, 7.401, 4.558], [1.892, 7.171, 7.61], [7.724, 1.101, 6.979], [3.94, 3.76, 6.665], [3.021, 3.484, 0.15], [8.567, 1.072, 3.287], [0.09, 6.508, 6.156], [8.818, 2.034, 5.478], [7.416, 7.819, 1.277], [1.532, 7.129, 3.253], [2.229, 1.517, 3.088], [0.77, 4.129, 5.364], [3.906, 8.278, 6.528], [3.344, 3.345, 3.968], [1.099, 5.299, 3.425], [4.13, 1.282, 1.039], [3.756, 0.293, 3.4], [8.868, 3.132, 3.276], [8.301, 7.041, 2.565], [6.658, 6.18, 5.9], [5.604, 4.71, 7.886], [8.926, 2.519, 7.822], [7.692, 5.8, 8.373]], "C": [[1.114, 8.379, 4.222], [4.696, 0.879, 4.664], [4.875, 5.137, 2.438], [8.741, 8.84, 4.244], [0.13, 1.017, 7.928], [6.809, 5.276, 7.167], [1.611, 6.936, 0.171], [7.771, 5.074, 4.353], [7.756, 7.349, 8.881], [4.035, 7.786, 3.149], [0.802, 1.838, 2.672], [3.2, 0.587, 6.831], [4.692, 5.391, 8.936], [5.081, 8.65, 5.386], [2.883, 4.199, 7.735], [6.036, 8.623, 1.748], [8.494, 4.733, 9.022], [5.306, 3.218, 7.204], [3.293, 6.96, 7.068], [6.681, 0.404, 7.807], [1.224, 2.653, 5.54], [0.668, 0.218, 9.046], [5.066, 2.258, 8.283], [5.23, 3.779, 1.996], [0.377, 2.702, 1.624], [3.606, 1.52, 2.396], [2.913, 6.944, 2.511], [7.866, 7.614, 4.021], [6.608, 4.071, 4.862], [4.135, 4.55, 1.017], [0.429, 3.762, 8.556], [7.975, 6.508, 5.101], [5.216, 7.538, 2.31], [6.791, 8.007, 7.908], [2.362, 2.056, 4.744], [5.671, 6.283, 2.081], [4.519, 2.674, 2.973], [1.324, 3.486, 0.711], [0.815, 5.232, 6.372], [7.47, 4.801, 0.893], [5.592, 1.755, 3.721], [2.199, 0.382, 4.232], [5.799, 1.037, 8.613], [6.652, 3.603, 1.3], [2.647, 7.553, 1.107]], "H": [[3.618, 7.593, 0.607], [1.548, 5.858, 0.308], [7.09, 7.68, 6.903], [1.352, 4.495, 1.133], [5.784, 7.608, 8.07], [1.757, 0.332, 8.954], [3.474, 0.891, 7.828], [7.393, 5.353, 3.369], [1.28, 7.862, 5.165], [2.392, 8.602, 1.277], [7.86, 0.79, 1.28], [1.558, 2.525, 6.573], [0.488, 0.584, 0.978], [3.244, 5.055, 5.248], [2.106, 0.534, 6.915], [1.672, 6.077, 4.299], [2.857, 8.922, 4.907], [2.15, 3.753, 2.358], [6.044, 8.651, 5.885], [6.824, 7.941, 3.97], [8.487, 8.215, 1.84], [5.15, 6.322, 0.168], [6.418, 3.084, 0.357]], "N": [[5.407, 6.223, 5.082], [3.883, 4.249, 5.193], [7.923, 2.595, 6.719], [8.615, 0.47, 5.645], [2.419, 4.385, 3.106], [8.088, 2.216, 4.209], [5.245, 0.432, 0.696], [7.57, 1.303, 2.108], [3.977, 2.285, 0.007], [0.522, 6.339, 2.499], [0.034, 4.42, 4.071], [0.572, 7.666, 7.042]]}}, "run_times": ["melt and quenches on learned NEPs in LAMMPS, and an anneal on PET-MAD-S 1.6, 6 runs (114 to 118 atoms): 7,515 to 8,901 s each on 4 vCPUs (AMD EPYC).", "r²SCAN+rVV10 relaxation in VASP, 6 runs (114 to 118 atoms): 418 to 901 s each on 16 vCPUs (AMD EPYC, Intel Xeon).", "r²SCAN response to a field in VASP, 3 runs (114 to 115 atoms): 490 to 1,019 s each on 16 vCPUs (AMD EPYC, Intel Xeon).", "r²SCAN+rVV10 force constants in VASP, 2 runs (115 atoms): 610 to 968 s each on 16 vCPUs (AMD EPYC).", "r²SCAN+rVV10 elastic constants in VASP, 6 runs (114 to 118 atoms): 535 to 1,323 s each on 16 vCPUs (AMD EPYC, Intel Xeon).", "HSE06 levels in VASP, 4 runs (114 to 115 atoms): 49 to 70 s each on 16 vCPUs (AMD EPYC).", "r²SCAN optical spectrum in VASP, 4 runs (114 to 115 atoms): 199 to 847 s each on 16 vCPUs (AMD EPYC).", "r²SCAN+rVV10 force constants in VASP, with no result: 479 s on 16 vCPUs (AMD EPYC).", "r²SCAN response to a field in VASP, with no result: 2,441 s on 16 vCPUs (AMD EPYC)."]}